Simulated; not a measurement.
{"formula": "Fr2FeS2", "space_group": "Ibam", "property": "band gap", "method": {"name": "HSE06, without phonons or spin–orbit coupling, but for the values that name the coupling", "program": "dft", "known_error": "In our tests on 44 magnetic insulators of 3d metals, HSE06 missed the measured gap, mostly an edge of absorption, by 0.7 eV on average, and was usually too wide."}, "notes": ["The least direct gap is taken within one spin.", "HSE06 can open a false gap in a magnetic chalcogenide, pnictide or intermetallic compound of V, Cr, Fe, Co or Ni that is really a metal, or make a real gap far too wide: in one of our tests three times the measured one.", "That is with the moments along c, and is only an estimate, since a magnet's band edges may be other states in the two methods.", "Coordinates of k are in the reciprocal axes of the conventional cell.", "The remaining notes are on the crystal's structure and ground state.", "Nearly all the compounds of Fr from which the hull is built are copies of like elements' compounds, so a missing competing phase is likelier than usual.", "r²SCAN's large moments can open a gap in a chalcogenide or pnictide of Fe, Co or Ni that is really a metal, as FeSe is, though a real gap may also be over twice as wide.", "r²SCAN+rVV10 can choose the wrong magnetic order, or give one to a crystal that really has none.", "r²SCAN puts the magnetic metals Cr, Fe and Co too low in energy beside many of their compounds, so this crystal's energy above the hull may be too high."], "caution": "Some of these results are doubtful; see the notes after them.", "structure": {"cell": {"a": 7.419, "b": 14.098, "c": 6.217}, "sites": [["Fr", "8j", 0.1659, 0.3476, 0], ["Fe", "4a", 0, 0, 0.25], ["S", "8j", 0.1682, 0.0896, 0]], "relaxed_in": "r²SCAN+rVV10", "starting_structure": "a guess, made by putting other elements into another crystal's structure, with its cell estimated from like compounds, by learned potentials and a fit to DFT's volumes"}, "values": {"band_gap_eV": 2.3, "gap_type": "between opposite spins", "valence_top_at": "zone-boundary point k = (0, 1, 0)", "conduction_bottom_at": "Γ", "least_direct_gap_eV": 2.43, "least_direct_gap_at": "Γ", "band_gap_with_spin_orbit_eV": 2.3}, "ground_state": {"method": "r²SCAN+rVV10", "program": "dft", "energy_above_hull_meV_per_atom": 24, "band_gap_eV": 0.96, "band_gap_with_spin_orbit_eV": 0.96, "magnetic_order": "ferromagnetic", "kind_of_order_is_decided_in_this_method": false}, "notes_on_the_results": {"notes": ["The valence top is in the minority spin, and the conduction bottom in the other.", "HSE06's state is the lower of two that were found with the d or f orbitals filled differently, by 25 meV per atom.", "Spin–orbit coupling doesn't change the gap in r²SCAN+rVV10 on this structure, and so is taken not to change HSE06's.", "The remaining notes are on the crystal's structure and ground state.", "The magnetic order is undecided, since the lowest states are too close to rank with confidence.", "The gap depends on the order: in r²SCAN+rVV10 and on the same k-points, another state, with opposed spins and no net moment, has a gap that is 0.09 eV wider."]}, "run_times": {"this_property": ["HSE06 single point with band energies, 2 runs (10 atoms, 32 k-points, bands at 5 k-points, spin-polarised): 40 to 78 s each on 32 vCPUs (Intel Xeon).", "PBEsol+U single point, 2 runs (10 atoms, 9 k-points, spin-polarised): 19 to 21 s each on 4 vCPUs (Intel Xeon).", "PBEsol+U search for the lowest filling of the orbitals (10 atoms, 9 k-points, spin-polarised, light settings): 87 s on 4 vCPUs (Intel Xeon).", "Together these used 71 vCPU-minutes."]}}